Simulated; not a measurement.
{"formula": "MgTi2S4", "space_group": "C2/m", "property": "orbital make-up of the electronic states", "method": {"name": "r²SCAN, with Löwdin's projections of the states", "program": "our DFT code", "known_error": "In our tests on 61 crystals, our DFT code and VASP agreed within 0.05 eV on a centre and 1 point on a share nine times in ten, but another choice of orbitals often changes a share by 10 to 60% of itself, and typically moves a centre by 0.1 eV, or by 0.3 for an early metal's d and 0.7 for a metal's p."}, "notes": ["Our DFT code projects the states on free atoms' orbitals, made orthogonal by Löwdin's method, and our own script averages over energy, so counts and shares are approximate.", "A shell's centre is the mean energy of the middle 80% of its filled states, over all its element's atoms, and its marks are the means around their 10% and 90% points. Its count includes its share of the bonds, so a formally empty shell has one too.", "Energies are from the Fermi level, and states are counted down to −17 eV. A shell may have gaps between its marks, so its centre is a mean and needn't be a level. Weight in a distant band can pull a mark far out, and the centre too.", "Densities of states are of both spins, and are converged to about 5%, except beside narrow peaks and in dips. Those at the Fermi level are averaged over about 0.1 eV, so beside a steep edge they take in its tail.", "The rest of the states lies in shells that aren't named, such as most elements' outer s, or in no orbital, as between the atoms. Most metals' empty p shells aren't projected on, so their neighbours' counts and shares take in part of that weight.", "The remaining notes are on the crystal's structure and ground state.", "Without a U, r²SCAN can turn an insulating sulfide or selenide with moments into a metal, as r²SCAN did GaV₄S₈ in our tests, though most such metals had no gap in HSE06 either.", "r²SCAN can give a metal moments that are too large, or that the real one lacks, and can choose the wrong order."], "caution": "The crystal's structure or ground state is in some doubt; see the notes after the results.", "values": {"filled_shells": {"Ti 3d": {"electrons_per_atom": 2.7, "centre_eV": -2.95, "lower_mark_eV": null, "upper_mark_eV": -0.3}, "S 3p": {"electrons_per_atom": 4.9, "centre_eV": -3.94, "lower_mark_eV": -5.7, "upper_mark_eV": -2.4}}, "states_at_the_fermi_level_per_eV_per_atom": 0.25, "mean_states_per_eV_per_atom_in_ranges_from_the_fermi_level": {"−1.5 to 0 eV": 0.19, "−0.3 to 0 eV": 0.34, "0 to 0.3 eV": 0.28, "0 to 1.5 eV": 0.65}, "shares_at_the_fermi_level_percent": {"Ti 3d": 82, "S 3p": 14, "the rest": 4}, "states_at_the_fermi_level_per_eV_per_atom_of_its_element": {"Ti 3d": 0.72, "S 3p": 0.059}}, "structure": {"cell": {"a": 13.308, "b": 3.504, "c": 6.077, "beta": 114.9}, "sites": [["Mg", "2a", 0, 0, 0], ["Ti", "4i", 0.2592, 0, 0.2899], ["S", "4i", 0.1225, 0, 0.4588], ["S", "4i", 0.3597, 0, 0.0136]], "relaxed_in": "r²SCAN", "starting_structure": "a calculated one from the Alexandria database"}, "ground_state": {"method": "r²SCAN", "program": "our DFT code", "energy_above_hull_meV_per_atom": 35, "magnetic_order": "ferromagnetic", "kind_of_order_is_decided_in_this_method": false}, "notes_on_the_results": {"notes": ["Part of Ti 3d lies far down, among the s bands, which pull its lower mark down to −7.8 eV, so that isn't given as a value.", "Within 1.5 eV of the Fermi level the density of states, per eV and atom and averaged over about 0.1 eV, is highest (1.15) at +0.95 eV. It stays above half of that from +0.73 to +1.43 eV. Unaveraged, it is under 0.002, as in a gap or a very light band, from about −1.37 to −0.97 eV.", "The remaining notes are on the crystal's structure and ground state.", "Learned potentials relaxed some other structures of this formula and put them higher, and DFT didn't calculate them, so one may still be lower.", "The magnetic order is undecided, since the lowest states are too close to rank with confidence."]}, "run_times": {"this_property": ["Our DFT code, r²SCAN single point with density of states (7 atoms, 847 k-points, 4,800-point k-mesh for the density of states, spin-polarised): 75 s on 16 vCPUs (AMD EPYC)."]}}